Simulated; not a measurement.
{"formula": "Ba2Sr3Al5Sn", "space_group": "P-6m2", "property": "orbital make-up of the electronic states", "method": {"name": "r²SCAN, with Löwdin's projections of the states", "program": "our DFT code", "known_error": "In our tests on 61 crystals, our DFT code and VASP agreed within 0.05 eV on a centre and 1 point on a share nine times in ten, but another choice of orbitals often changes a share by 10 to 60% of itself, and typically moves a centre by 0.1 eV, or by 0.3 for an early metal's d and 0.7 for a metal's p."}, "notes": ["Our DFT code projects the states on free atoms' orbitals, made orthogonal by Löwdin's method, and our own script averages over energy, so counts and shares are approximate.", "A shell's centre is the mean energy of the middle 80% of its filled states, over all its element's atoms, and its marks are the means around their 10% and 90% points. Its count includes its share of the bonds, so a formally empty shell has one too.", "Energies are from the Fermi level, and states are counted down to −17 eV. A shell may have gaps between its marks, so its centre is a mean and needn't be a level. Weight in a distant band can pull a mark far out, and the centre too.", "Densities of states are of both spins, and are converged to about 5%, except beside narrow peaks and in dips. Those at the Fermi level are averaged over about 0.1 eV, so beside a steep edge they take in its tail.", "The rest of the states lies in shells that aren't named, such as most elements' outer s, or in no orbital, as between the atoms. Most metals' empty p shells aren't projected on, so their neighbours' counts and shares take in part of that weight.", "The empty d shells of Ba and Sr are projected on for the shares, and not for the counts.", "The d shells of Ba and Sr are wide enough to take in part of the neighbours' states, so their weight at the Fermi level can be too high.", "These states are calculated without spin–orbit coupling, which would split Ba 5p and Sn 5p."], "caution": "The crystal's structure or ground state is in some doubt; see the notes after the results.", "values": {"filled_shells": {"Ba 5p": {"electrons_per_atom": 5.9, "centre_eV": -13.58, "lower_mark_eV": -13.8, "upper_mark_eV": -12.6}, "Al 3p": {"electrons_per_atom": 2.6, "centre_eV": -2.12, "lower_mark_eV": -6.3, "upper_mark_eV": -0.4}, "Sn 5s": {"electrons_per_atom": 1.7, "centre_eV": -6.48, "lower_mark_eV": -6.6, "upper_mark_eV": -5.7}, "Sn 5p": {"electrons_per_atom": 4.2, "centre_eV": -1.04, "lower_mark_eV": -2.0, "upper_mark_eV": -0.4}}, "states_at_the_fermi_level_per_eV_per_atom": 0.36, "mean_states_per_eV_per_atom_in_ranges_from_the_fermi_level": {"−1.5 to 0 eV": 0.72, "−0.3 to 0 eV": 0.58, "0 to 0.3 eV": 0.26, "0 to 1.5 eV": 0.42}, "shares_at_the_fermi_level_percent": {"Al 3p": 41, "Ba 5d": 22, "Sr 4d": 17, "Sn 5p": 11, "the rest": 8}, "states_at_the_fermi_level_per_eV_per_atom_of_its_element": {"Ba 5d": 0.43, "Sr 4d": 0.23, "Al 3p": 0.33, "Sn 5s": 0.006, "Sn 5p": 0.46}}, "structure": {"cell": {"a": 5.935, "c": 10.969}, "sites": [["Ba", "2g", 0, 0, 0.3258], ["Sr", "1c", "1/3", "2/3", 0], ["Sr", "2i", "2/3", "1/3", 0.1959], ["Al", "2h", "1/3", "2/3", 0.3137], ["Al", "3k", 0.5078, 0.4922, 0.5], ["Sn", "1a", 0, 0, 0]], "relaxed_in": "r²SCAN", "starting_structure": "a calculated one from the Open Quantum Materials Database"}, "ground_state": {"method": "r²SCAN", "program": "our DFT code", "energy_above_hull_meV_per_atom": 35, "magnetic_order": "none"}, "notes_on_the_results": {"notes": ["Within 1.5 eV of the Fermi level the density of states, per eV and atom and averaged over about 0.1 eV, is highest (1.04) at −0.85 eV. It stays above half of that from −1.53 to −0.63 eV, which reaches beyond those 1.5 eV. Within 1.5 eV of the Fermi level it is lowest (0.088) at +0.40 eV.", "The remaining notes are on the crystal's structure and ground state.", "The crystal lies 35 meV per atom above another structure of this formula, one from OQMD in space group P-6m2 too but with its atoms arranged differently."]}, "run_times": {"this_property": ["Our DFT code, r²SCAN single point with density of states, 2 runs (11 atoms, 196 k-points, 1,014-point k-mesh for the density of states): 35 to 43 s each on 16 vCPUs (Intel Xeon).", "Of these, the runs added for the analysis of the shells (methods run: r²SCAN) used 11 vCPU-minutes.", "Of these, the runs added for the analysis of the Fermi level (methods run: r²SCAN) used 9.3 vCPU-minutes.", "A calculation may also rest on runs that weren't added for it."]}}